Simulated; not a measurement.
{"series": "Loss of L from AlMeCl2L as a neutral molecule, in the gas", "what_changes": "the ligand L", "about": "These values are gathered from the members' own records, and the series may have further members that aren't given here. A pair of members is compared in the methods that have both. The methods disagree on it if two put it in opposite orders, each by more than any stated margin, and it's otherwise too close to tell if one is within that margin. Signs are counted likewise. A percentage is null where the mean size is within the margin. Agreement between methods doesn't show that they're right.", "quantities": [{"quantity": "the reaction's enthalpy at 298 K, in kJ/mol", "methods_and_checks": ["Single points, in Gaussian bases, on PBE0-D3(BJ) structures, with shared vibrational and spin–orbit terms. CCSD(T) is in a triple-zeta basis, with MP2's correction to quadruple zeta. A member may never have been made. The check that follows covers only the members that are marked as within it. On 25 measured binding enthalpies of neutral ligands (mostly CO on transition metals, and amines and ethers on group 13), ωB97M-V is off by a mean of 13 kJ/mol (12%), and misses the marks that were set beforehand."], "members": [{"member": "AlMeCl2(C2H4) (L = C2H4, ethylene)", "note": "It's within the check.", "ωB97M-V": 44.5, "PBE0-D3(BJ)": 47.3, "r²SCAN-D4": 45.6, "ωB97M(2)": 41.5, "CCSD(T)": 39.1}, {"member": "AlMeCl2(CO) (L = CO, carbonyl)", "note": "It's within the check.", "ωB97M-V": 34.4, "PBE0-D3(BJ)": 43.8, "r²SCAN-D4": 45.6, "ωB97M(2)": 36.5, "CCSD(T)": 34.6}, {"member": "AlMeCl2(PH3) (L = PH3, phosphine)", "note": "It's within the check.", "ωB97M-V": 56.5, "PBE0-D3(BJ)": 68.0, "r²SCAN-D4": 63.9, "ωB97M(2)": 57.9, "CCSD(T)": 57.9}, {"member": "AlMeCl2(PMe3) (L = PMe3, trimethylphosphine)", "note": "It's within the check.", "ωB97M-V": 121.7, "PBE0-D3(BJ)": 136.8, "r²SCAN-D4": 131.1, "ωB97M(2)": 122.3, "CCSD(T)": 121.3}, {"member": "AlMeCl2(AsH3) (L = AsH3, arsine)", "note": "It's within the check.", "ωB97M-V": 44.2, "PBE0-D3(BJ)": 53.1, "r²SCAN-D4": 47.3, "ωB97M(2)": 45.9, "CCSD(T)": 44.4}, {"member": "AlMeCl2(NH3) (L = NH3, ammine)", "note": "It's within the check.", "ωB97M-V": 131.5, "PBE0-D3(BJ)": 134.4, "r²SCAN-D4": 134.9, "ωB97M(2)": 132.0, "CCSD(T)": 131.9}, {"member": "AlMeCl2(NH2Me) (L = NH2Me, methylamine)", "note": "It's within the check.", "ωB97M-V": 148.3, "PBE0-D3(BJ)": 150.0, "r²SCAN-D4": 150.6, "ωB97M(2)": 149.2, "CCSD(T)": 149.6}, {"member": "AlMeCl2(NHMe2) (L = NHMe2, dimethylamine)", "note": "It's within the check.", "ωB97M-V": 155.7, "PBE0-D3(BJ)": 155.1, "r²SCAN-D4": 155.5, "ωB97M(2)": 157.0, "CCSD(T)": 158.0}, {"member": "AlMeCl2(NMe3) (L = NMe3, trimethylamine)", "note": "It's within the check.", "ωB97M-V": 157.1, "PBE0-D3(BJ)": 154.1, "r²SCAN-D4": 153.8, "ωB97M(2)": 158.2, "CCSD(T)": 159.6}, {"member": "AlMeCl2(py) (L = py, pyridine)", "note": "It's within the check.", "ωB97M-V": 145.5, "PBE0-D3(BJ)": 147.7, "r²SCAN-D4": 147.7, "ωB97M(2)": 147.1, "CCSD(T)": 147.2}, {"member": "AlMeCl2(NCMe) (L = NCMe, acetonitrile)", "note": "It's within the check. ", "ωB97M-V": 96.2, "PBE0-D3(BJ)": 99.9, "r²SCAN-D4": 102.3, "ωB97M(2)": 96.6, "CCSD(T)": 96.5}, {"member": "AlMeCl2(OH2) (L = OH2, aqua)", "note": "It's within the check.", "ωB97M-V": 98.4, "PBE0-D3(BJ)": 97.6, "r²SCAN-D4": 100.9, "ωB97M(2)": 96.5, "CCSD(T)": 96.4}, {"member": "AlMeCl2(OMe2) (L = OMe2, dimethyl ether)", "note": "It's within the check.", "ωB97M-V": 117.1, "PBE0-D3(BJ)": 111.5, "r²SCAN-D4": 115.0, "ωB97M(2)": 116.7, "CCSD(T)": 118.9}, {"member": "AlMeCl2(thf) (L = thf, tetrahydrofuran)", "note": "It's within the check.", "ωB97M-V": 133.5, "PBE0-D3(BJ)": 128.0, "r²SCAN-D4": 132.0, "ωB97M(2)": 132.7, "CCSD(T)": 134.3}, {"member": "AlMeCl2(SMe2) (L = SMe2, dimethyl sulfide)", "note": "It's within the check.", "ωB97M-V": 102.0, "PBE0-D3(BJ)": 109.2, "r²SCAN-D4": 106.5, "ωB97M(2)": 101.7, "CCSD(T)": 100.8}], "agreement": {"margin": 4.0, "all methods": {"on_each_member's_sign": {"agree": 15, "disagree": 0}, "on_each_pair's_order": {"agree": 92, "disagree": 1, "too_close_to_tell": 12}}, "PBE0-D3(BJ) against ωB97M-V": {"on_each_member's_sign": {"agree": 15, "disagree": 0}, "on_each_pair's_order": {"agree": 95, "disagree": 1, "too_close_to_tell": 9}, "mean_difference": 3.33, "mean_absolute_difference_as_percent_of_the_mean_size": 5.1, "mean_absolute_difference_in_changes_between_members_as_percent_of_their_mean_size": 14.4}, "r²SCAN-D4 against ωB97M-V": {"on_each_member's_sign": {"agree": 15, "disagree": 0}, "on_each_pair's_order": {"agree": 94, "disagree": 0, "too_close_to_tell": 11}, "mean_difference": 3.07, "mean_absolute_difference_as_percent_of_the_mean_size": 3.8, "mean_absolute_difference_in_changes_between_members_as_percent_of_their_mean_size": 9.8}, "ωB97M(2) against ωB97M-V": {"on_each_member's_sign": {"agree": 15, "disagree": 0}, "on_each_pair's_order": {"agree": 99, "disagree": 0, "too_close_to_tell": 6}, "mean_difference": 0.347, "mean_absolute_difference_as_percent_of_the_mean_size": 1.1, "mean_absolute_difference_in_changes_between_members_as_percent_of_their_mean_size": 3.2}, "CCSD(T) against ωB97M-V": {"on_each_member's_sign": {"agree": 15, "disagree": 0}, "on_each_pair's_order": {"agree": 98, "disagree": 0, "too_close_to_tell": 7}, "mean_difference": 0.26, "mean_absolute_difference_as_percent_of_the_mean_size": 1.4, "mean_absolute_difference_in_changes_between_members_as_percent_of_their_mean_size": 4.3}}}, {"quantity": "the length of the bond that breaks, in Å", "methods_and_checks": ["Relaxed in PBE0-D3(BJ), in the DFT code. On 33 measured gas-phase bond lengths, PBE0-D3(BJ) is off by a mean of 0.009 Å (0.5%), and passes the marks that were set beforehand."], "members": [{"member": "AlMeCl2(CO) (L = CO, carbonyl)", "PBE0-D3(BJ)": 2.211}, {"member": "AlMeCl2(PH3) (L = PH3, phosphine)", "PBE0-D3(BJ)": 2.517}, {"member": "AlMeCl2(PMe3) (L = PMe3, trimethylphosphine)", "PBE0-D3(BJ)": 2.432}, {"member": "AlMeCl2(AsH3) (L = AsH3, arsine)", "PBE0-D3(BJ)": 2.631}, {"member": "AlMeCl2(NH3) (L = NH3, ammine)", "PBE0-D3(BJ)": 2.021}, {"member": "AlMeCl2(NH2Me) (L = NH2Me, methylamine)", "PBE0-D3(BJ)": 2.01}, {"member": "AlMeCl2(NHMe2) (L = NHMe2, dimethylamine)", "PBE0-D3(BJ)": 2.019}, {"member": "AlMeCl2(NMe3) (L = NMe3, trimethylamine)", "PBE0-D3(BJ)": 2.033}, {"member": "AlMeCl2(py) (L = py, pyridine)", "PBE0-D3(BJ)": 2.01}, {"member": "AlMeCl2(NCMe) (L = NCMe, acetonitrile)", "PBE0-D3(BJ)": 2.002}, {"member": "AlMeCl2(OH2) (L = OH2, aqua)", "PBE0-D3(BJ)": 1.979}, {"member": "AlMeCl2(OMe2) (L = OMe2, dimethyl ether)", "PBE0-D3(BJ)": 1.944}, {"member": "AlMeCl2(thf) (L = thf, tetrahydrofuran)", "PBE0-D3(BJ)": 1.919}, {"member": "AlMeCl2(SMe2) (L = SMe2, dimethyl sulfide)", "PBE0-D3(BJ)": 2.427}]}]}